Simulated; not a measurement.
{"material": "amorphous B₀.₆Ti₀.₄O₁.₇ on GaAs", "family": "amorphous insulators on silicon, germanium and other cubic channels", "design": {"channel": "GaAs", "host": "B", "guest": "Ti", "share": 0.4, "nitrogen": 0}, "what": "one cell of amorphous B₀.₆Ti₀.₄O₁.₇", "formula": "Ti17B26O73", "method": "Quenched from the melt with the learned potential PET-MAD, which also gave the vibrations, and relaxed with its cell in r²SCAN (our DFT code). The gap with vibrations is from one snapshot, so its difference from the gap at rest is noisy. A gap is at Γ. It passes over one filled level for every 20 anions, and up to as many empty ones that are spread over fewer than ten atoms. The optical permittivity is from r²SCAN in VASP.", "check_against_measurements": {"summary": "This method failed its check, against internal photoemission from one group on 12 channels and photoemission from seven groups on silicon. Between channels, a change in the insulator's conduction edge over the channel's valence edge was 0.68 eV off (root mean square), where 0.5 was allowed and predicting no change gives 0.70. A change of insulator was 0.69 eV off for electrons, against 0.64, and 0.87 for holes, against 0.92. Without silica, both were about twice as far off as predicting no change. Against internal photoemission, the conduction edges of insulators other than silica lay 0.5 eV too low on silicon, on average, and 0.5 eV too high on germanium. Barriers for holes were 0.7 eV too high on average, and Al₂O₃'s and HfO₂'s on silicon 0.9 to 2.3 eV too high. Nine of the alloy channels weren't compared, SiGe among them. The channel's gap, which the barrier for electrons subtracts, is unchecked, as are the density, the permittivity and the bonds.", "properties": {}}, "caveats": ["By our own rule, a cell is partly crystallised if its cations' strongest Bragg peak is over half a perfect crystal's. Glassy ones have 0.15 to 0.4 of it, and some lie between.", "The hybrid's gaps of these glasses can miss those of real films by about 2 eV either way. Silica's is 9.9 eV against a measured 8.9 (Afanas'ev and Stesmans, 2000)."], "quench_ps": 15.3, "partly_crystallised": false, "density_g_cm3": 2.35, "optical_permittivity_zz": 2.925, "gap_ev": {"r2scan": 3.495, "hse06": 4.787, "dielectric_dependent_pbe0": 6.507, "dielectric_dependent_pbe0_with_vibrations": 6.205}, "cations": {"B": {"anions_around": 3.038, "median_bond_angstrom": 1.37}, "Ti": {"anions_around": 5.235, "median_bond_angstrom": 1.86}}, "largest_force_left_ev_angstrom": 0.246, "structure_from_learned_potential": {"lattice_angstrom": [[11.794, 0.0, 0.0], [0.0, 11.794, 0.0], [0.0, 0.0, 11.794]], "sites_fractional": [["O", 0.7411, 0.4266, 0.162], ["O", 0.0306, 0.1329, 0.0118], ["O", 0.9373, 0.1406, 0.6693], ["O", 0.4431, 0.4453, 0.8747], ["B", 0.7823, 0.6026, 0.3693], ["O", 0.2382, 0.1131, 0.8703], ["O", 0.5818, 0.1554, 0.6925], ["B", 0.7532, 0.9019, 0.6102], ["Ti", 0.8893, 0.0831, 0.0343], ["B", 0.5107, 0.7492, 0.0288], ["O", 0.7419, 0.3257, 0.9445], ["B", 0.423, 0.7726, 0.6916], ["B", 0.1612, 0.9911, 0.4831], ["O", 0.3565, 0.9848, 0.3341], ["B", 0.8983, 0.4875, 0.4832], ["O", 0.9424, 0.4072, 0.0599], ["B", 0.0074, 0.2342, 0.6754], ["Ti", 0.6861, 0.6105, 0.1366], ["B", 0.2432, 0.1625, 0.2224], ["B", 0.4074, 0.7178, 0.4463], ["O", 0.9803, 0.315, 0.758], ["O", 0.6073, 0.7326, 0.0932], ["O", 0.2443, 0.1001, 0.1263], ["O", 0.5444, 0.9934, 0.5001], ["B", 0.6232, 0.4103, 0.1601], ["Ti", 0.8295, 0.4453, 0.9686], ["O", 0.2359, 0.5477, 0.4076], ["O", 0.7068, 0.795, 0.8753], ["O", 0.7619, 0.9589, 0.7204], ["O", 0.3475, 0.2051, 0.2625], ["O", 0.0476, 0.9899, 0.5122], ["B", 0.2155, 0.4325, 0.4074], ["O", 0.6614, 0.5417, 0.8268], ["Ti", 0.7345, 0.4669, 0.6854], ["Ti", 0.6769, 0.0843, 0.4399], ["O", 0.1567, 0.6229, 0.5807], ["Ti", 0.7495, 0.9513, 0.8706], ["Ti", 0.4403, 0.2373, 0.1314], ["O", 0.8526, 0.8247, 0.6037], ["O", 0.7816, 0.9869, 0.5291], ["O", 0.7812, 0.5937, 0.0075], ["O", 0.5725, 0.3089, 0.1671], ["O", 0.5023, 0.6855, 0.7031], ["O", 0.6951, 0.3215, 0.6996], ["O", 0.747, 0.6576, 0.4646], ["B", 0.3087, 0.8913, 0.3786], ["Ti", 0.7871, 0.6741, 0.8573], ["O", 0.4763, 0.1017, 0.0852], ["O", 0.617, 0.5187, 0.6026], ["O", 0.4464, 0.8663, 0.6238], ["O", 0.9236, 0.7308, 0.866], ["O", 0.3997, 0.209, 0.5098], ["Ti", 0.8786, 0.3355, 0.1843], ["B", 0.045, 0.6011, 0.5654], ["O", 0.4509, 0.8441, 0.0476], ["O", 0.5206, 0.693, 0.456], ["Ti", 0.1661, 0.063, 0.995], ["O", 0.0101, 0.5187, 0.4916], ["O", 0.4305, 0.1231, 0.8221], ["O", 0.6159, 0.979, 0.9459], ["O", 0.9703, 0.6663, 0.6236], ["B", 0.9933, 0.4237, 0.7898], ["B", 0.3546, 0.3956, 0.9326], ["O", 0.7572, 0.6459, 0.266], ["B", 0.5352, 0.1639, 0.7986], ["O", 0.7726, 0.0653, 0.3199], ["O", 0.2953, 0.2286, 0.7165], ["O", 0.8398, 0.208, 0.1268], ["O", 0.4845, 0.6698, 0.9468], ["O", 0.8889, 0.4776, 0.8231], ["O", 0.1695, 0.3886, 0.3103], ["O", 0.8456, 0.5047, 0.3787], ["O", 0.8903, 0.9487, 0.9337], ["O", 0.8424, 0.4494, 0.5748], ["B", 0.1998, 0.4967, 0.8314], ["B", 0.659, 0.2266, 0.641], ["B", 0.242, 0.6112, 0.5035], ["Ti", 0.5478, 0.9662, 0.0777], ["O", 0.562, 0.1423, 0.3486], ["O", 0.2683, 0.5878, 0.8018], ["B", 0.1006, 0.2975, 0.2943], ["Ti", 0.0332, 0.8484, 0.8617], ["O", 0.9859, 0.3134, 0.292], ["B", 0.543, 0.9047, 0.5726], ["O", 0.245, 0.3693, 0.4975], ["B", 0.7051, 0.22, 0.9144], ["O", 0.0935, 0.2477, 0.6042], ["O", 0.1442, 0.7451, 0.827], ["O", 0.324, 0.7751, 0.749], ["B", 0.7606, 0.0078, 0.2209], ["Ti", 0.939, 0.9962, 0.617], ["O", 0.37, 0.7913, 0.3671], ["B", 0.3208, 0.1548, 0.8007], ["O", 0.0167, 0.929, 0.7348], ["O", 0.1197, 0.9213, 0.9718], ["O", 0.2282, 0.0822, 0.5032], ["O", 0.7761, 0.1278, 0.9188], ["O", 0.6442, 0.8428, 0.5947], ["O", 0.8531, 0.991, 0.1524], ["O", 0.2057, 0.8938, 0.4341], ["Ti", 0.2485, 0.2297, 0.5692], ["O", 0.6564, 0.9663, 0.1872], ["O", 0.3737, 0.3236, 0.0217], ["O", 0.3374, 0.6715, 0.5266], ["B", 0.2425, 0.703, 0.7904], ["Ti", 0.4253, 0.1103, 0.4032], ["B", 0.8678, 0.7152, 0.6352], ["O", 0.1426, 0.1912, 0.2723], ["O", 0.5663, 0.5111, 0.1497], ["O", 0.6973, 0.2057, 0.535], ["Ti", 0.6271, 0.6684, 0.562], ["O", 0.0895, 0.4879, 0.7947], ["O", 0.7776, 0.6567, 0.6868], ["O", 0.2439, 0.4151, 0.9008], ["O", 0.5939, 0.2109, 0.8863], ["Ti", 0.51, 0.5767, 0.8308]]}, "structure_after_r2scan": {"lattice_angstrom": [[11.52, 0.229, -0.121], [0.229, 11.871, 0.191], [-0.121, 0.191, 11.698]], "sites_fractional": [["O", 0.7624, 0.4231, 0.1558], ["O", 0.0385, 0.1054, 0.0063], ["O", 0.9302, 0.1467, 0.6798], ["O", 0.4598, 0.4497, 0.8978], ["B", 0.7844, 0.6228, 0.365], ["O", 0.2567, 0.0697, 0.8843], ["O", 0.5707, 0.1744, 0.6803], ["B", 0.7429, 0.9233, 0.6218], ["Ti", 0.8933, 0.0698, 0.0428], ["B", 0.4986, 0.7538, 0.022], ["O", 0.7512, 0.323, 0.941], ["B", 0.4176, 0.7764, 0.6769], ["B", 0.1534, 0.0032, 0.4665], ["O", 0.3685, 0.9674, 0.3403], ["B", 0.899, 0.5018, 0.4897], ["O", 0.9615, 0.3967, 0.0511], ["B", 0.0038, 0.2355, 0.6703], ["Ti", 0.6898, 0.6095, 0.1299], ["B", 0.2296, 0.1497, 0.215], ["B", 0.4032, 0.7087, 0.4296], ["O", 0.9993, 0.3153, 0.755], ["O", 0.5987, 0.7298, 0.0866], ["O", 0.2351, 0.0624, 0.1442], ["O", 0.5329, 0.0134, 0.5027], ["B", 0.6422, 0.4054, 0.1652], ["Ti", 0.8399, 0.4401, 0.9634], ["O", 0.2186, 0.5172, 0.4053], ["O", 0.6983, 0.7951, 0.8719], ["O", 0.7361, 0.9734, 0.7321], ["O", 0.3317, 0.1936, 0.2588], ["O", 0.0439, 0.0078, 0.5132], ["B", 0.2157, 0.4118, 0.4541], ["O", 0.6557, 0.5515, 0.8093], ["Ti", 0.7345, 0.4753, 0.6748], ["Ti", 0.6625, 0.1008, 0.4358], ["O", 0.1671, 0.6466, 0.5531], ["Ti", 0.7449, 0.9466, 0.8829], ["Ti", 0.4599, 0.2324, 0.1613], ["O", 0.849, 0.848, 0.6203], ["O", 0.7718, 0.0107, 0.5411], ["O", 0.7798, 0.5871, 0.997], ["O", 0.5999, 0.3036, 0.1779], ["O", 0.5015, 0.6913, 0.6893], ["O", 0.6838, 0.336, 0.6857], ["O", 0.755, 0.6945, 0.4502], ["B", 0.2958, 0.886, 0.3687], ["Ti", 0.7813, 0.6746, 0.8487], ["O", 0.479, 0.1037, 0.0961], ["O", 0.6319, 0.5387, 0.5733], ["O", 0.4335, 0.8742, 0.6106], ["O", 0.9212, 0.7269, 0.8609], ["O", 0.388, 0.214, 0.5065], ["Ti", 0.9009, 0.3296, 0.18], ["B", 0.0506, 0.6282, 0.5536], ["O", 0.4361, 0.8476, 0.0478], ["O", 0.5201, 0.7263, 0.4419], ["Ti", 0.1738, 0.0251, 0.0046], ["O", 0.0065, 0.5465, 0.4896], ["O", 0.4411, 0.1145, 0.8238], ["O", 0.622, 0.9735, 0.9768], ["O", 0.9826, 0.6978, 0.6161], ["B", 0.0061, 0.4229, 0.7845], ["B", 0.372, 0.3951, 0.9519], ["O", 0.765, 0.6547, 0.2534], ["B", 0.5371, 0.1687, 0.7916], ["O", 0.7627, 0.0739, 0.3208], ["O", 0.2739, 0.1839, 0.7173], ["O", 0.8669, 0.1983, 0.1362], ["O", 0.473, 0.6819, 0.9349], ["O", 0.8984, 0.4753, 0.8195], ["O", 0.1874, 0.3198, 0.3899], ["O", 0.8321, 0.5178, 0.391], ["O", 0.8912, 0.9348, 0.9415], ["O", 0.8605, 0.4498, 0.5847], ["B", 0.2158, 0.4907, 0.8283], ["B", 0.6454, 0.2454, 0.6268], ["B", 0.2464, 0.5963, 0.484], ["Ti", 0.5388, 0.958, 0.0983], ["O", 0.5375, 0.151, 0.3346], ["O", 0.2861, 0.5805, 0.7928], ["B", 0.1039, 0.2879, 0.3151], ["Ti", 0.0343, 0.8369, 0.8639], ["O", 0.9973, 0.3405, 0.3055], ["B", 0.5326, 0.9176, 0.5683], ["O", 0.2484, 0.3876, 0.5632], ["B", 0.7108, 0.2196, 0.9146], ["O", 0.0763, 0.2424, 0.5832], ["O", 0.145, 0.728, 0.8246], ["O", 0.3134, 0.7722, 0.7277], ["B", 0.7509, 0.0016, 0.2327], ["Ti", 0.9394, 0.0062, 0.6226], ["O", 0.3284, 0.7727, 0.3603], ["B", 0.3235, 0.1225, 0.8065], ["O", 0.0206, 0.9327, 0.7423], ["O", 0.1227, 0.8869, 0.9845], ["O", 0.2278, 0.0888, 0.4769], ["O", 0.7796, 0.1234, 0.9299], ["O", 0.6387, 0.8591, 0.5941], ["O", 0.8409, 0.9815, 0.1607], ["O", 0.1857, 0.9076, 0.4106], ["Ti", 0.2392, 0.2277, 0.572], ["O", 0.6464, 0.9506, 0.2151], ["O", 0.3907, 0.3253, 0.0466], ["O", 0.3604, 0.6237, 0.495], ["B", 0.2447, 0.695, 0.7794], ["Ti", 0.4035, 0.1079, 0.4047], ["B", 0.873, 0.7351, 0.6358], ["O", 0.1252, 0.1987, 0.2446], ["O", 0.5787, 0.506, 0.157], ["O", 0.679, 0.2284, 0.5178], ["Ti", 0.6327, 0.6908, 0.5483], ["O", 0.1036, 0.4857, 0.7885], ["O", 0.7849, 0.6679, 0.6771], ["O", 0.2599, 0.411, 0.9061], ["O", 0.6, 0.2148, 0.8767], ["Ti", 0.4985, 0.5821, 0.8272]]}, "run_times": ["r²SCAN and HSE06 on the channel's crystal in our DFT code (8 atoms): 46 s on 16 vCPUs (Intel Xeon).", "melt, quench and vibrations of the glass with PET-MAD, 6 runs (116 atoms): 2,432 to 7,744 s each on 4 vCPUs (AMD EPYC).", "r²SCAN relaxation of the glass in our DFT code, 6 runs (116 atoms): 230 to 611 s each on 16 vCPUs (AMD EPYC, Intel Xeon).", "levels of the glass in our DFT code, once with HSE06 and twice with dielectric-dependent PBE0, 6 runs (116 atoms): 297 to 753 s each on 16 vCPUs (AMD EPYC, Intel Xeon).", "melt and quench of the insulator on the channel with PET-MAD, 10 runs (254 atoms): 1,194 to 2,046 s each on 16 vCPUs (AMD EPYC, Intel Xeon).", "r²SCAN relaxation of the stack in our DFT code, 10 runs (254 atoms): 349 to 674 s each on 16 vCPUs (AMD EPYC, Intel Xeon)."]}